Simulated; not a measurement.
{"film": "amorphous InGaZnO₄ of low density (4.75 g/cm³)", "defect": "two H in an oxygen vacancy", "method": "Plane-wave PAW DFT in VASP 6.6.1, with the potentials In_d, Ga_d_GW, Zn, O and H, at 450 eV, in a periodic amorphous cell of about 72 metal atoms, made self-consistent at the one k-point (¼, ¼, ¼). Each run begins with a rough one in PBEsol, which in a charged cell gives a BRMIX warning, as it starts from neutral atoms. Every run is a single point at a structure that r²SCAN relaxed in our DFT code, in a cell that a learned potential had quenched. A defect's structure is a minimum from a search about one site. It needn't be the lowest there, nor its charge the stable one. The cell has one defect for about 100 O, and a uniform background cancels any charge. Its O are matched to the perfect film's by the least movement, which also names any vacant site, and a distance from the defect is from the nearest of that site and its H. r²SCAN and LAK are meta-GGAs, and HSE06 is a screened hybrid. A shift is a core electron's binding energy, as XPS sees it, less its element's mean in the perfect cell. An initial-state shift has no hole, and is that of the depth of r²SCAN's 1s level, for the metals too. A shift with the hole comes from the cost in total energy of taking an electron from one atom's O 1s, In 3d, Ga 2p or Zn 2p shell and out of the cell, while the valence electrons relax, without spin, and the atoms and the other core electrons are held. That cost less the 1s level's depth is set against its mean over eight O, or two atoms of that metal, drawn at random from the perfect cell, and the difference is added to the initial-state shift. A defect's cell is aligned with the perfect one on the levels of the half of the atoms that lie furthest from the defect. The atoms described are any hydroxyl's O, the nearest metal to any H on metal and, where electrons are trapped, the nearby metal or pair of metals whose spheres gain most s electrons in r²SCAN. Beside an H, those must also match the metals that hold the electrons in our DFT code. If that leaves no O or no metal, the most changed one is added, which is that within 4 Å whose 1s level the defect moves most, up or down. In, Ga and Zn count as bonded to O within 2.65, 2.35 and 2.5 Å, and to H within 2.45, 2.2 and 2.25, and H to O within 1.3.", "film's_making": "The film is modelled by 8 cubic, periodic and stoichiometric cells of 168 atoms, with no surface and no hydrogen of their own. A learned potential cooled each from a melt, at 10 K/ps from 1,900 to 700 K, in a swollen box that it then released, which left it less dense, with wider voids. r²SCAN relaxed the cells to zero pressure, though a cube keeps a shear stress of about 1 GPa, and aged them: it put a vacancy (neutral, and +2) or a proton at each O, or a hydride beside each metal atom, relaxed, undid that and relaxed again, and kept any form that was over 0.04 eV lower with no O–O or metal–metal bond. A wider search can still find lower ones. A sputtered or ALD film isn't made so, and its structure may differ.", "known_errors": "An initial-state shift can have the wrong sign beside a defect: in our first 450 or so defects, r²SCAN's hole added 0.4 to 1.0 eV at a hydroxyl, and took 0.3 to 1.0 eV from a metal with trapped electrons, 0.2 ± 0.1 from a hydride's metal and 0.1 ± 0.2 from an O beside a vacancy. Beside a charged defect that was alone, with no free carriers, the shifts would be roughly 0.2 eV higher for each positive charge and lower for each negative one, which can be 100% of them, and that isn't added. The few drawn atoms leave the zero of the shifts with a hole unsure by about 0.04 eV, or 8% of a shift of 0.5 eV. In five defects' cells, a cutoff of 600 eV or four k-points moved r²SCAN's shifts by at most 0.01 eV, or 2% of their mean size. Between gases, such shifts were within about 5% of those of PySCF with all electrons, though each metal had only two or three gases. No larger cell was tried, and no second code has repeated a film.", "lab_check": "Against hydroxyls' measured O 1s shifts in eight crystalline hydroxides and oxyhydroxides, r²SCAN's were 14% (0.16 eV) off on average, mostly too small, which passes our bar of 25%. LAK's and HSE06's were 12% off. In amorphous InGaZnO₄, ZnGa₂O₄ and ZnAl₂O₄, seven separations of O 1s from a metal's line, less the same in that metal's own oxide, were 92% (0.23 eV) off in r²SCAN, which misses that bar, though the sources themselves scatter by 0.1 to 0.3 eV. The shifts of metal–metal bonds in GaSe and InSe had the right sign and were 33% too small, but are too few for a test. No shift at a vacancy or a hydride was checked.", "series": "XPS shifts: pairs of H in oxygen vacancies in amorphous InGaZnO₄ of low density (4.75 g/cm³)", "cell": {"name": "cell 4, site 97", "atoms_with_no_defect": "In24 Ga24 Zn24 O96", "side_Å": 13.71, "film's_density_g/cm³": 4.75}, "charge": "+2", "hydrogen_is": "one H on metal and a hydroxyl", "metals_about_the_vacant_site_in_the_perfect_film": "In2Zn", "atoms_within_4_Å_of_the_defect_or_described_below,_by_their_numbers_in_this_cell,_xyz_in_Å": "the vacant site: -0.33 -0.50 1.26; H 167: 0.00 0.00 0.00; H 168: -2.42 -0.52 1.32; O 76: -2.70 -1.25 1.89; In 18: 1.56 0.02 0.69; Ga 42: -3.61 -0.72 3.46; Zn 71: 0.72 -0.37 3.58; O 94: -2.58 -0.08 -1.29; Zn 55: -1.42 -2.41 2.93; O 89: 1.51 0.97 2.59; O 131: 0.47 -2.25 3.24; O 136: -5.05 0.39 1.02; Zn 60: -4.12 0.92 -0.66; O 127: 2.22 -2.03 0.85; O 140: -3.73 1.12 3.50; O 143: -3.30 2.34 0.49; Ga 29: -4.36 1.89 1.93; O 129: 0.00 -0.62 -3.16; Zn 63: -1.56 0.42 -2.83; In 13: -2.95 -2.01 -1.65; O 145: -2.28 -1.53 4.54; O 115: 3.29 0.91 0.12; O 74: -1.08 -2.95 -1.40; Ga 31: 0.15 -2.42 -2.72; Zn 50: 1.82 -3.35 2.22; O 151: -1.75 -4.11 2.08; O 91: -3.99 -3.42 -0.68; O 99: -4.51 -3.66 2.51; Ga 27: -5.03 -3.45 0.80", "about_this_form": ["The film doesn't go back once this defect is undone, so its changes include a lasting rearrangement."], "atoms": [{"line": "O 1s of atom 76", "is": "a hydroxyl's O", "neighbours_(and_how_many_O_each_metal_has)": "Ga at 1.89 Å (4 O), Zn at 2.02 Å (4 O); H at 0.966 Å", "from_the_defect_Å": 0.97, "in_the_perfect_film": "Ga at 1.88 Å (4 O), Ga at 1.94 Å (4 O), In at 2.21 Å (5 O), Zn at 2.23 Å (4 O)", "moved_from_there_Å": 0.46, "initial-state_shift_in_r²SCAN_eV": 1.05, "of_which_the_change_from_the_perfect_film_eV": 0.4, "shift_with_the_hole_eV": {"r²SCAN": 1.91, "LAK": 2.05, "HSE06": 1.94}}, {"line": "In 3d of atom 18", "is": "the nearest metal to an H on metal", "neighbours": "O at 2.03, 2.12 and 2.16 Å; H at 1.71 Å; nearest metal Zn at 3.03 Å", "from_the_defect_Å": 1.71, "in_the_perfect_film": "O at 2.02, 2.07, 2.08 and 2.10 Å; nearest metal Zn at 2.78 Å", "moved_from_there_Å": 0.25, "initial-state_shift_in_r²SCAN_eV": 0.26, "of_which_the_change_from_the_perfect_film_eV": -0.07, "shift_with_the_hole_eV": {"r²SCAN": 0.23, "LAK": 0.21, "HSE06": 0.22}}], "other_atoms_within_4_Å": {"columns": "the atom (and its neighbours), its distance from the defect in Å, its initial-state shift in r²SCAN, and the change in that from the perfect film, in eV", "rows": ["Ga 42 (4 O) 2.46 0.46 0.02", "Zn 71 (3 O, was 4 O) 2.55 0.73 0.62", "O 94 (InZn2) 2.65 0.30 0.74", "Zn 55 (4 O) 2.68 0.46 -0.18", "O 89 (InGaZn) 2.70 0.24 0.53", "O 131 (Zn4) 2.76 0.45 0.55", "O 136 (Ga2Zn) 2.80 0.00 0.17", "Zn 60 (4 O) 2.98 -0.28 0.25", "O 127 (InGaZn) 3.00 0.25 -0.14", "O 140 (InGa2) 3.03 0.39 -0.15", "O 143 (Ga2Zn) 3.11 -0.07 0.20", "Ga 29 (4 O) 3.15 -0.07 0.04", "O 129 (InGaZn) 3.22 0.41 0.26", "Zn 63 (3 O, was 4 O) 3.26 0.77 1.05", "In 13 (4 O, was 5 O) 3.37 0.48 0.39", "O 145 (Ga2Zn) 3.38 0.39 -0.14", "O 115 (In3) 3.42 -0.09 -0.32", "O 74 (In2Ga) 3.44 0.91 0.46", "Ga 31 (4 O) 3.64 0.47 0.08", "Zn 50 (4 O) 3.70 0.17 0.09", "O 151 (InGaZn2) 3.73 0.57 0.15", "O 91 (InGaZn, was In2GaZn) 3.86 0.74 0.72", "O 99 (InGa2) 3.95 0.09 0.32", "Ga 27 (4 O) 3.96 0.48 0.20"]}, "initial-state_shifts_in_r²SCAN_of_the_cell's_94_O_other_than_a_hydroxyl's": {"mean_change_from_the_perfect_film_of_the_14_within_4_Å_eV": 0.24, "greatest_eV": {"here": 0.91, "at_the_same_sites_in_the_perfect_film": 0.94}, "number_over_+0.8_eV": {"here": 3, "at_the_same_sites_in_the_perfect_film": 2}}, "rough_addition_to_the_shifts_beside_the_defect_if_it_were_alone,_with_no_background_or_free_carriers,_as_a_point_charge_in_the_film's_calculated_static_permittivity_eV": 0.61, "mean_seconds_for_one_hole_on_16_vCPUs,_with_the_last_two_starting_from_r²SCAN's_orbitals": {"the start in PBEsol": 267, "r²SCAN": 415, "LAK": 467, "HSE06": 2024}, "run_times": ["r²SCAN ground state, with core levels and field gradients, in VASP, 2 runs (168 to 169 atoms): 566 to 771 s each on 16 vCPUs (AMD EPYC, Intel Xeon).", "single points with a core hole in r²SCAN, then LAK, then HSE06, in VASP, 2 runs (169 atoms): 2,896 to 3,453 s each on 16 vCPUs (Intel Xeon).", "LAK ground state, with core levels and field gradients, in VASP (169 atoms): 829 s on 16 vCPUs (Intel Xeon).", "HSE06 ground state, with core levels and field gradients, in VASP (169 atoms): 3,271 s on 16 vCPUs (AMD EPYC)."]}